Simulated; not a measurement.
{"formula": "CaMg2WN4", "space_group": "Pmn2_1", "property": "infrared spectrum", "method": {"name": "r²SCAN, from the harmonic vibrations at Γ and the Born charges", "program": "dft", "known_error": "In our tests of r²SCAN on 200 measured infrared and Raman lines of 41 crystals, half of the frequencies were within 1.6% and nine in ten within 7%, soft ones worst, but no intensity was compared with a measurement."}, "notes": ["By symmetry, the optical modes are 10A2, seen in Raman spectra alone; and 13A1 + 9B1 + 13B2, seen in both Raman and infrared spectra.", "Only a few kinds of bond are examined in naming a mode's motion, so it may also stretch others.", "The lines are at their harmonic, transverse frequencies. Stability away from Γ wasn't calculated. Intensities are areas, averaged over directions and for a mole of the formula as it's written. A relative one has the largest as 100, and is null where symmetry forbids the line. Brackets give the direction of the field that is absorbed. Only the main shares of the kinetic energy are given.", "The values leave out spin–orbit coupling.", "The remaining notes are on the crystal's structure and ground state.", "The gap in r²SCAN is typically 20 to 30% too narrow, by our tests."], "caution": "Some of these results are doubtful; see the notes after them.", "structure": {"cell": {"a": 7.197, "b": 5.845, "c": 5.335}, "sites": [["Ca", "2a", 0, 0.1694, 0], ["Mg", "4b", 0.2469, 0.3308, 0.4832], ["W", "2a", 0, 0.8134, 0.474], ["N", "2a", 0, 0.1323, 0.5401], ["N", "2a", 0, 0.7845, 0.1272], ["N", "4b", 0.2122, 0.6686, 0.5949]], "relaxed_in": "r²SCAN", "starting_structure": "a calculated one from the Alexandria database"}, "values": {"infrared_active_lines": 35, "strongest_line_cm-1": 746, "its_intensity_km_per_mol": 1945, "total_intensity_km_per_mol": 7741, "highest_polar_longitudinal_frequency_cm-1": 930, "lines": [{"frequency_cm-1": 113, "symmetry": "A2", "relative_intensity": null, "raman_active": true, "kinetic_energy": "W 59%, Ca 23%, N 17%"}, {"frequency_cm-1": 136, "symmetry": "B2 (∥ b)", "relative_intensity": 0, "raman_active": true, "kinetic_energy": "W 82%"}, {"frequency_cm-1": 137, "symmetry": "A1 (∥ c)", "relative_intensity": 0, "raman_active": true, "kinetic_energy": "W 84%"}, {"frequency_cm-1": 168, "symmetry": "A1 (∥ c)", "relative_intensity": 0, "raman_active": true, "kinetic_energy": "Ca 67%, N 18%, Mg 15%"}, {"frequency_cm-1": 181, "symmetry": "B2 (∥ b)", "relative_intensity": 0, "raman_active": true, "kinetic_energy": "Ca 84%"}, {"frequency_cm-1": 183, "symmetry": "A2", "relative_intensity": null, "raman_active": true, "kinetic_energy": "Mg 66%, N 34%"}, {"frequency_cm-1": 209, "symmetry": "A1 (∥ c)", "relative_intensity": 11, "raman_active": true, "kinetic_energy": "Ca 80%, W 16%"}, {"frequency_cm-1": 211, "symmetry": "B1 (∥ a)", "relative_intensity": 2, "raman_active": true, "kinetic_energy": "Ca 37%, Mg 31%, N 23%"}, {"frequency_cm-1": 223, "symmetry": "A2", "relative_intensity": null, "raman_active": true, "kinetic_energy": "Ca 42%, W 30%, N 21%"}, {"frequency_cm-1": 228, "symmetry": "B2 (∥ b)", "relative_intensity": 6, "raman_active": true, "kinetic_energy": "Ca 72%, W 21%"}, {"frequency_cm-1": 255, "symmetry": "A2", "relative_intensity": null, "raman_active": true, "kinetic_energy": "Mg 79%"}, {"frequency_cm-1": 261, "symmetry": "B1 (∥ a)", "relative_intensity": 2, "raman_active": true, "kinetic_energy": "Mg 66%, N 16%"}, {"frequency_cm-1": 270, "symmetry": "B2 (∥ b)", "relative_intensity": 2, "raman_active": true, "kinetic_energy": "N 52%, Mg 40%"}, {"frequency_cm-1": 278, "symmetry": "A1 (∥ c)", "relative_intensity": 1, "raman_active": true, "kinetic_energy": "Mg 70%"}, {"frequency_cm-1": 288, "symmetry": "B1 (∥ a)", "relative_intensity": 6, "raman_active": true, "kinetic_energy": "Mg 57%, Ca 23%"}, {"frequency_cm-1": 309, "symmetry": "A2", "relative_intensity": null, "raman_active": true, "kinetic_energy": "Mg 90%"}, {"frequency_cm-1": 317, "symmetry": "A1 (∥ c)", "relative_intensity": 3, "raman_active": true, "kinetic_energy": "Mg 36%, N 34%, Ca 27%"}, {"frequency_cm-1": 323, "symmetry": "B1 (∥ a)", "relative_intensity": 5, "raman_active": true, "kinetic_energy": "Mg 83%"}, {"frequency_cm-1": 334, "symmetry": "A1 (∥ c)", "relative_intensity": 3, "raman_active": true, "kinetic_energy": "Mg 91%"}, {"frequency_cm-1": 338, "symmetry": "B2 (∥ b)", "relative_intensity": 4, "raman_active": true, "kinetic_energy": "Mg 65%, N 18%"}, {"frequency_cm-1": 356, "symmetry": "B2 (∥ b)", "relative_intensity": 0, "raman_active": true, "kinetic_energy": "Mg 84%"}, {"frequency_cm-1": 376, "symmetry": "A1 (∥ c)", "relative_intensity": 12, "raman_active": true, "kinetic_energy": "N 64%, Mg 34%"}, {"frequency_cm-1": 377, "symmetry": "B2 (∥ b)", "relative_intensity": 0, "raman_active": true, "kinetic_energy": "Mg 56%, N 37%"}, {"frequency_cm-1": 401, "symmetry": "A2", "relative_intensity": null, "raman_active": true, "kinetic_energy": "N 71%, Ca 24%"}, {"frequency_cm-1": 417, "symmetry": "B1 (∥ a)", "relative_intensity": 0, "raman_active": true, "kinetic_energy": "N 74%, Mg 17%"}, {"frequency_cm-1": 430, "symmetry": "A2", "relative_intensity": null, "raman_active": true, "kinetic_energy": "N 67%, Mg 30%"}, {"frequency_cm-1": 441, "symmetry": "A1 (∥ c)", "relative_intensity": 7, "raman_active": true, "kinetic_energy": "N 76%, Mg 21%"}, {"frequency_cm-1": 442, "symmetry": "B2 (∥ b)", "relative_intensity": 6, "raman_active": true, "kinetic_energy": "N 90%"}, {"frequency_cm-1": 444, "symmetry": "B1 (∥ a)", "relative_intensity": 6, "raman_active": true, "kinetic_energy": "N 97%"}, {"frequency_cm-1": 468, "symmetry": "A1 (∥ c)", "relative_intensity": 13, "raman_active": true, "kinetic_energy": "N 89%"}, {"frequency_cm-1": 493, "symmetry": "B1 (∥ a)", "relative_intensity": 9, "raman_active": true, "kinetic_energy": "N 81%, Mg 18%"}, {"frequency_cm-1": 499, "symmetry": "B2 (∥ b)", "relative_intensity": 7, "raman_active": true, "kinetic_energy": "N 92%"}, {"frequency_cm-1": 512, "symmetry": "A2", "relative_intensity": null, "raman_active": true, "kinetic_energy": "N 89%"}, {"frequency_cm-1": 513, "symmetry": "B2 (∥ b)", "relative_intensity": 35, "raman_active": true, "kinetic_energy": "N 84%"}, {"frequency_cm-1": 514, "symmetry": "A1 (∥ c)", "relative_intensity": 6, "raman_active": true, "kinetic_energy": "N 91%"}, {"frequency_cm-1": 537, "symmetry": "A2", "relative_intensity": null, "raman_active": true, "kinetic_energy": "N 87%"}, {"frequency_cm-1": 540, "symmetry": "B1 (∥ a)", "relative_intensity": 10, "raman_active": true, "kinetic_energy": "N 87%"}, {"frequency_cm-1": 704, "symmetry": "A1 (∥ c)", "relative_intensity": 0, "raman_active": true, "kinetic_energy": "N 91%", "motion": "stretches W–N"}, {"frequency_cm-1": 740, "symmetry": "A1 (∥ c)", "relative_intensity": 81, "raman_active": true, "kinetic_energy": "N 93%", "motion": "stretches W–N"}, {"frequency_cm-1": 743, "symmetry": "B2 (∥ b)", "relative_intensity": 51, "raman_active": true, "kinetic_energy": "N 92%", "motion": "stretches W–N"}, {"frequency_cm-1": 746, "symmetry": "B1 (∥ a)", "relative_intensity": 100, "raman_active": true, "kinetic_energy": "N 91%", "motion": "stretches W–N"}, {"frequency_cm-1": 782, "symmetry": "B2 (∥ b)", "relative_intensity": 7, "raman_active": true, "kinetic_energy": "N 93%", "motion": "stretches W–N"}, {"frequency_cm-1": 801, "symmetry": "A2", "relative_intensity": null, "raman_active": true, "kinetic_energy": "N 92%", "motion": "stretches W–N"}, {"frequency_cm-1": 916, "symmetry": "A1 (∥ c)", "relative_intensity": 0, "raman_active": true, "kinetic_energy": "N 100%", "motion": "stretches W–N"}, {"frequency_cm-1": 924, "symmetry": "B2 (∥ b)", "relative_intensity": 3, "raman_active": true, "kinetic_energy": "N 98%", "motion": "stretches W–N"}]}, "ground_state": {"method": "r²SCAN", "program": "dft", "energy_above_hull_meV_per_atom": 1, "magnetic_order": "none"}, "notes_on_the_results": {"notes": ["The second strongest line, at 740 cm⁻¹, is 81% as strong as the strongest, so a small error could make them change places.", "The Born charges, as means over directions and each element's atoms, are 2.35 for Ca, 2.11 for Mg, 3.11 for W and −2.42 for N. A line's dipole needn't follow from the mean Born charges, since their principal values run from −4.22 to −1.42 for N."]}, "run_times": {"this_property": ["r²SCAN DFPT Γ-point phonons, permittivity and Born charges with their ground state (16 atoms, 48 k-points, further k-points of its own for the field's response): 24 s on 16 vCPUs (AMD EPYC)."]}}